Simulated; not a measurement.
{"formula": "ZnGeF6", "space_group": "R-3", "property": "Seebeck coefficient against doping and temperature", "of": {"carriers": "electrons"}, "method": {"name": "Boltzmann equation at a constant relaxation time, on r²SCAN's bands with spin–orbit coupling", "program": "The DFT code and BoltzTraP2 26.3.1", "known_error": "In our only tests with gaps over 1 eV in r²SCAN, on three oxides and TiCoSb, whose gaps reach 2.2 eV, it fell short of all 14 measured coefficients, typically by a third."}, "notes": ["BoltzTraP2 interpolated the bands from 209 k-points that symmetry leaves distinct, and misses further points near the edges by about 1 meV.", "Each mass is that of one parabolic band with as many electrons and the same conductivity or Seebeck coefficient.", "The values without an axis are for grains of all orientations side by side.", "While one sign of carrier conducts, the coefficient depends on how the relaxation time changes with energy, and not on its length. The second set of values has scattering in proportion to the density of states, which in doped crystals missed measurements by more, nearly always falling short, and sometimes had the wrong sign.", "The highest power factor is sought among the dopings of 10¹⁷ to 10²¹ per cm³ that give the coefficient the carriers' own sign, and leave the Fermi level within 0.5 eV of the gap.", "Doping only moves the Fermi level in the static crystal's bands, which is crude at 10²¹ per cm³. Phonon drag and polarons are left out, and whether the crystal can be so doped or so heated isn't calculated.", "The remaining notes are on the crystal's structure and ground state.", "The gap of a halide in r²SCAN is typically 25 to 35% too narrow, by our tests."], "caution": "Some of these results are doubtful; see the notes after them.", "structure": {"cell": {"a": 4.96, "c": 13.279}, "sites": [["Zn", "3a", 0, 0, 0], ["Ge", "3b", 0, 0, 0.5], ["F", "18f", 0.0226, 0.3869, 0.2451]], "relaxed_in": "r²SCAN", "starting_structure": "a calculated one, made by putting other elements into a structure from the Materials Project or the Crystallography Open Database and relaxing it with the learned potential PET-OMat"}, "values": {"net_doping_per_cm3": [1e+18, 1e+19, 1e+20, 1e+21], "seebeck_coefficient_microvolt_per_K": {"300 K": [-414, -222, -73, null], "600 K": [-504, -308, -131, null], "900 K": [-557, -360, -174, null]}, "seebeck_coefficient_with_scattering_by_density_of_states_microvolt_per_K": {"300 K": [-365, -179, -49, null], "600 K": [-456, -262, -95, null], "900 K": [-508, -312, -133, null]}, "seebeck_coefficient_by_axis_microvolt_per_K": {"a": {"300 K": [-414, -222, -73, null], "600 K": [-504, -308, -131, null], "900 K": [-557, -360, -174, null]}, "c": {"300 K": [-414, -222, -73, null], "600 K": [-504, -308, -131, null], "900 K": [-557, -360, -174, null]}}, "conductivity_over_relaxation_time_1e18_per_ohm_m_s": {"300 K": [0.052, 0.52, 5.0, null], "600 K": [0.051, 0.51, 5.0, null], "900 K": [0.05, 0.5, 4.9, null]}, "conductivity_over_relaxation_time_by_axis_1e18_per_ohm_m_s": {"a": {"300 K": [0.05, 0.49, 4.8, null], "600 K": [0.049, 0.49, 4.8, null], "900 K": [0.048, 0.48, 4.7, null]}, "c": {"300 K": [0.056, 0.56, 5.5, null], "600 K": [0.055, 0.55, 5.4, null], "900 K": [0.054, 0.54, 5.3, null]}}, "fermi_level_above_the_conduction_band_bottom_eV": {"300 K": [-0.06, 0.01, 0.14, null], "600 K": [-0.17, -0.05, 0.12, null], "900 K": [-0.31, -0.12, 0.1, null]}, "conductivity_mass_in_electron_masses": {"300 K": [0.54, 0.55, 0.56, null], "600 K": [0.55, 0.56, 0.57, null], "900 K": [0.56, 0.57, 0.58, null]}, "seebeck_mass_in_electron_masses": {"300 K": [0.54, 0.54, 0.54, null], "600 K": [0.54, 0.54, 0.55, null], "900 K": [0.54, 0.55, 0.55, null]}, "highest_power_factor_over_relaxation_time_1e10_W_per_m_K2_s": {"300 K": 3.1, "600 K": 8.6, "900 K": 16}, "doping_at_that_power_factor_per_cm3": {"300 K": 4e+19, "600 K": 1e+20, "900 K": 2e+20}, "seebeck_coefficient_at_that_power_factor_microvolt_per_K": {"300 K": -130, "600 K": -131, "900 K": -134}, "gap_of_these_bands_eV": 5.51}, "ground_state": {"method": "r²SCAN", "program": "dft", "energy_above_hull_meV_per_atom": 0, "magnetic_order": "none"}, "notes_on_the_results": {"notes": ["The bands have a gap of 5.51 eV, against a gap of 5.52 eV without spin–orbit coupling.", "Within 0.3 eV of their bottom, the conduction bands have minima at Γ (one valley).", "A null Seebeck coefficient at one doping is where the Fermi level would lie over 0.5 eV beyond the gap, which wasn't calculated."]}, "run_times": {"this_property": ["r²SCAN+SOC single point with band energies, 3 runs (8 atoms, 100 k-points): from 6 s (bands at 27 k-points) to 12 s (bands at 140 k-points) on 16 vCPUs (Intel Xeon), summing to 28 s.", "BoltzTraP2, band interpolation and Boltzmann transport (8 atoms, 9 bands, 209 irreducible k-points): 11 s on 4 vCPUs (AMD EPYC).", "BoltzTraP2, band interpolation and search for valleys (8 atoms, 9 bands, 209 irreducible k-points): 3 s on 4 vCPUs (AMD EPYC).", "Together these used 8.4 vCPU-minutes."]}}